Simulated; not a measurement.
{"material": "amorphous SiO₂/largely crystalline HfO₂ with an oxide layer of 75% Sm and 25% Ga", "family": "dipole layers between amorphous silica and largely crystalline hafnia", "design": {"dopant": "Sm", "codopant": "Ga", "share": 25}, "added_cations_1e14_per_cm2": {"Ga": 1.81, "Sm": 5.44}, "method": "Learned potentials made this structure. NEP89 quenched the two films, and PET-MAD relaxed them, and then, with every mass set to 25 u, melted the middle of the stack at 5000 K, held it at 3200 K for 4.5 ps, cooled it to 1400 K in 9 ps and then to 100 K, and relaxed it. r²SCAN in our DFT code at 500 eV (PAW, Γ point, dipole correction) then relaxed it for up to 12 steps, towards 0.12 eV/Å. Atoms tagged 0 stayed where the potentials put them, and those tagged 2 moved as one body. The undoped stacks' and crystalline oxides' values were calculated beforehand in our DFT code, with the same PAW files. A threshold shift is the vacuum step of a blank, which is the same stack with a layer of HfO₂, less this stack's. The learned potential is poor for open 4f shells, so it melted Y in place of Sm, and only the DFT relaxation tells the two apart. There Sm is trivalent, with its 4f electrons held in the core, so their levels are left out of the gap.", "check_against_measurements": "This method missed its check: for six elements, differences between mean shifts were 0.32 V off, where 0.25 was allowed and predicting no change gives 0.44. That supports a large change's direction, and not its size. The other quantities are unchecked. No measured shift was compared for Ga. No measured shift was compared for Sm.", "limits": "There is no silicon channel, gate metal or fixed charge, and the layer was put at the interface by hand. The potentials have no explicit long-range electrostatics. PET-MAD's energies favour large dipoles more than r²SCAN's do, so it probably exaggerates differences between layers. The slab's free faces can set its gap. The melt's height is fixed by an assumed volume for each oxide, which the added thickness mostly repeats.", "note": "This is one small glass. Its step scatters from glass to glass by 0.6 to 1.2 V, depending on the layer, so only the mean of many is a prediction. A state's shares are as our DFT code divides it among the atoms, and another division would give other shares.", "caution": "Some of these results are doubtful; see the notes after them.", "zero_of_the_shifts": "The blank only adds HfO₂ to HfO₂, which should shift nothing, yet its vacuum step lies 0.26 ± 0.05 V from that of the stack with no layer, for an unknown cause. So the zero of these shifts is unsure by about that much, and those from the blank were mostly more negative than the measured ones.", "threshold_shift_of_all_cells_V": {"mean": -0.354, "standard_error": 0.072, "cells": 126, "mean_from_the_stack_with_no_layer": -0.102}, "r2SCAN": {"vacuum_step_hafnia_less_silica_eV": -0.981, "slab_gap_eV": 4.194, "highest_filled_state_shares": {"Si": 0.0, "O": 0.94, "Hf": 0.03, "Sm": 0.02, "Ga": 0.01}, "lowest_empty_state_shares": {"Si": 0.03, "O": 0.38, "Hf": 0.04, "Sm": 0.55, "Ga": 0.0}, "threshold_shift_V": 0.019, "largest_force_left_eV_per_angstrom": 0.097, "dopants": {"Ga": {"effective_coordination_number": 3.94, "oxygen_bond_angstrom": 1.827, "share_of_its_oxygens_on_Si": 0.12, "share_of_its_oxygens_on_Hf": 0.75}, "Sm": {"effective_coordination_number": 5.54, "oxygen_bond_angstrom": 2.334, "share_of_its_oxygens_on_Si": 0.43, "share_of_its_oxygens_on_Hf": 0.7}}, "Si_O_Si_bridges": 41, "oxygens_on_one_Si": 14, "O_O_bonds": 0}, "structure_from_the_learned_potentials": {"cell_angstrom": [10.5, 10.5, 29.0], "elements": "Si O Si O O Si Si O Si O O O O Si O Si O O O O Si O Si O O Si Si Si O O O O Si O O Si O O O Si O O O Si O Si O O O O O O O Si Si O O O O O O O Si Si Si O Si O O Si O O Hf Hf Hf Hf Hf O O O Hf Hf O Hf Hf O O O O O O Hf O O O O O O Hf Hf O Hf O O O O O O Hf O O O Hf O Hf O Hf Hf O O O O O Hf O Hf O O O O O Hf Hf O Hf Hf O O O O O O O O O Sm O O Sm O O O Sm O O Ga Sm O Sm O O Sm Ga O", "tags": "11110010100100000000010111100001010100101010001010110011000111111111001122212222211122112112121211111212111212122212112122121212122112212111212211111111111111111111", "positions_angstrom": [[7.11, 4.762, 9.075], [4.61, 5.532, 11.877], [8.441, 5.168, 11.612], [4.11, 0.766, 13.534], [0.617, 8.298, 5.723], [5.634, 7.336, 8.403], [5.591, 4.276, 11.623], [6.863, 6.361, 8.853], [0.127, 9.813, 12.756], [8.092, 10.269, 7.799], [0.619, 5.64, 5.858], [4.938, 8.009, 9.699], [3.835, 1.949, 5.233], [0.667, 4.243, 6.689], [4.625, 6.351, 7.577], [8.202, 0.136, 6.205], [4.425, 3.103, 7.474], [7.179, 9.641, 5.393], [0.771, 4.534, 8.287], [8.822, 2.155, 8.433], [4.677, 1.736, 8.312], [5.901, 4.126, 10.003], [8.435, 2.931, 7.066], [1.31, 0.386, 12.369], [7.01, 4.754, 12.321], [3.112, 6.015, 11.578], [4.999, 10.03, 12.843], [1.352, 7.004, 6.319], [7.817, 1.752, 6.082], [5.42, 7.312, 5.231], [9.778, 3.491, 6.366], [10.31, 8.297, 9.741], [3.579, 0.453, 5.876], [2.162, 9.219, 18.01], [2.006, 3.444, 6.256], [3.687, 8.649, 10.484], [9.753, 10.49, 5.724], [1.272, 7.04, 7.952], [3.136, 7.635, 11.596], [5.799, 8.831, 5.797], [4.152, 9.958, 11.37], [2.869, 7.014, 5.77], [2.44, 8.969, 9.506], [7.788, 0.97, 8.848], [6.238, 1.427, 8.636], [0.658, 9.84, 6.22], [8.401, 4.637, 10.068], [2.009, 0.063, 5.666], [0.328, 5.871, 10.564], [0.725, 9.852, 7.83], [7.944, 0.449, 10.326], [0.913, 5.03, 15.274], [3.978, 0.544, 7.454], [3.627, 3.347, 6.078], [10.171, 7.287, 11.003], [1.413, 3.418, 10.915], [5.976, 8.555, 7.39], [4.214, 4.76, 5.479], [7.401, 4.099, 7.589], [4.9, 3.022, 12.41], [0.371, 8.191, 12.218], [3.863, 1.819, 9.677], [9.979, 5.574, 15.973], [1.282, 4.708, 9.87], [7.891, 0.604, 11.926], [8.754, 4.829, 15.273], [1.071, 8.523, 8.742], [9.48, 4.469, 12.632], [4.566, 9.791, 5.315], [4.319, 6.324, 5.975], [8.718, 6.795, 11.547], [2.742, 5.443, 10.081], [6.784, 4.332, 22.237], [9.371, 2.579, 23.336], [4.121, 9.582, 23.328], [0.744, 4.177, 18.646], [9.374, 9.579, 23.333], [8.224, 0.833, 23.761], [5.375, 6.08, 21.752], [2.653, 6.081, 21.948], [1.537, 4.332, 22.239], [3.11, 6.158, 19.685], [2.861, 3.23, 14.552], [8.462, 2.735, 19.737], [9.37, 6.078, 23.335], [5.415, 4.335, 23.712], [7.229, 6.033, 18.06], [10.247, 2.351, 18.721], [0.165, 7.834, 23.702], [4.921, 2.704, 18.548], [4.91, 4.094, 16.095], [1.538, 7.832, 22.232], [5.063, 8.671, 13.645], [8.223, 4.332, 23.763], [7.116, 9.332, 18.214], [0.164, 4.328, 23.709], [9.952, 5.341, 17.596], [7.635, 0.831, 19.992], [2.92, 4.738, 16.033], [4.895, 2.468, 14.655], [1.999, 0.845, 19.717], [6.786, 7.827, 22.233], [2.674, 9.04, 15.031], [2.65, 2.584, 21.952], [1.591, 1.048, 16.911], [10.265, 2.375, 14.341], [7.511, 2.76, 17.973], [0.126, 2.574, 21.753], [3.295, 1.64, 17.966], [7.905, 6.078, 21.942], [7.102, 7.723, 20.167], [5.372, 2.59, 21.752], [6.788, 0.832, 22.234], [2.65, 9.583, 21.94], [8.417, 9.362, 19.707], [5.414, 0.834, 23.7], [5.883, 7.588, 18.337], [3.08, 9.463, 19.664], [8.224, 7.825, 23.761], [7.045, 4.284, 20.058], [7.9, 2.584, 21.947], [2.974, 7.836, 23.759], [4.482, 0.141, 18.805], [4.121, 2.584, 23.338], [1.833, 7.744, 20.132], [1.535, 0.832, 22.234], [4.697, 5.649, 18.509], [2.974, 0.83, 23.759], [9.526, 7.599, 19.494], [0.123, 9.583, 21.748], [5.415, 7.832, 23.705], [8.502, 3.142, 14.07], [5.995, 4.227, 17.909], [2.974, 4.335, 23.769], [4.123, 6.082, 23.338], [8.375, 6.004, 19.73], [5.373, 9.578, 21.745], [4.349, 7.885, 19.607], [6.828, 2.359, 14.93], [1.974, 4.491, 20.159], [0.13, 6.077, 21.755], [9.612, 4.439, 19.96], [0.164, 0.827, 23.707], [7.897, 9.579, 21.951], [1.99, 5.991, 17.99], [6.294, 0.857, 17.871], [9.115, 10.143, 12.376], [2.054, 5.714, 12.763], [0.996, 3.834, 13.226], [3.291, 6.49, 15.213], [4.385, 1.296, 16.264], [9.896, 9.904, 18.464], [1.37, 7.449, 14.291], [8.083, 2.101, 12.396], [2.338, 3.45, 17.568], [0.595, 0.724, 18.415], [1.886, 0.514, 14.856], [10.285, 7.187, 15.88], [3.064, 1.663, 11.494], [5.28, 8.119, 16.613], [6.479, 0.029, 12.479], [0.567, 7.836, 17.975], [4.239, 8.117, 15.183], [0.304, 9.566, 14.334]]}, "structure_after_r2SCAN": {"cell_angstrom": [10.5, 10.5, 29.0], "elements": "Si O Si O O Si Si O Si O O O O Si O Si O O O O Si O Si O O Si Si Si O O O O Si O O Si O O O Si O O O Si O Si O O O O O O O Si Si O O O O O O O Si Si Si O Si O O Si O O Hf Hf Hf Hf Hf O O O Hf Hf O Hf Hf O O O O O O Hf O O O O O O Hf Hf O Hf O O O O O O Hf O O O Hf O Hf O Hf Hf O O O O O Hf O Hf O O O O O Hf Hf O Hf Hf O O O O O O O O O Sm O O Sm O O O Sm O O Ga Sm O Sm O O Sm Ga O", "tags": "11110010100100000000010111100001010100101010001010110011000111111111001122212222211122112112121211111212111212122212112122121212122112212111212211111111111111111111", "positions_angstrom": [[7.113, 4.76, 9.075], [4.602, 5.49, 11.835], [8.416, 5.141, 11.629], [4.129, 0.637, 13.448], [0.617, 8.298, 5.723], [5.634, 7.336, 8.403], [5.594, 4.246, 11.604], [6.863, 6.361, 8.853], [0.053, 9.781, 12.768], [8.092, 10.269, 7.799], [0.619, 5.64, 5.858], [4.888, 7.96, 9.69], [3.835, 1.949, 5.233], [0.667, 4.243, 6.689], [4.625, 6.351, 7.577], [8.202, 0.136, 6.205], [4.425, 3.103, 7.474], [7.179, 9.641, 5.393], [0.771, 4.534, 8.287], [8.822, 2.155, 8.433], [4.677, 1.736, 8.312], [5.906, 4.101, 9.988], [8.435, 2.931, 7.066], [1.186, 0.401, 12.364], [6.978, 4.751, 12.322], [3.09, 5.91, 11.537], [5.0, 9.921, 12.734], [1.352, 7.004, 6.319], [7.817, 1.752, 6.082], [5.42, 7.312, 5.231], [9.778, 3.491, 6.366], [10.207, 8.263, 9.656], [3.579, 0.453, 5.876], [2.163, 9.133, 17.866], [2.006, 3.444, 6.256], [3.617, 8.558, 10.469], [9.753, 10.49, 5.724], [1.272, 7.04, 7.952], [3.064, 7.534, 11.578], [5.799, 8.831, 5.797], [4.09, 9.873, 11.313], [2.869, 7.014, 5.77], [2.365, 8.928, 9.528], [7.788, 0.97, 8.848], [6.238, 1.427, 8.636], [0.658, 9.84, 6.22], [8.394, 4.621, 10.076], [2.009, 0.063, 5.666], [0.327, 5.881, 10.536], [0.725, 9.852, 7.83], [8.023, 0.419, 10.302], [0.877, 4.844, 15.239], [3.978, 0.544, 7.454], [3.627, 3.347, 6.078], [10.111, 7.275, 10.937], [1.322, 3.362, 10.824], [5.976, 8.555, 7.39], [4.214, 4.76, 5.479], [7.401, 4.099, 7.589], [4.937, 2.984, 12.402], [0.311, 8.212, 12.113], [3.87, 1.841, 9.662], [9.927, 5.423, 15.879], [1.248, 4.685, 9.852], [7.86, 0.589, 11.89], [8.654, 4.674, 15.275], [1.016, 8.506, 8.728], [9.418, 4.428, 12.662], [4.566, 9.791, 5.315], [4.319, 6.324, 5.975], [8.687, 6.766, 11.533], [2.735, 5.361, 10.037], [6.731, 4.079, 21.994], [9.318, 2.326, 23.092], [4.068, 9.328, 23.085], [0.709, 3.916, 18.451], [9.32, 9.326, 23.09], [8.171, 0.579, 23.518], [5.322, 5.827, 21.509], [2.6, 5.828, 21.705], [1.484, 4.079, 21.996], [3.133, 5.92, 19.462], [2.829, 3.017, 14.473], [8.444, 2.467, 19.522], [9.317, 5.825, 23.092], [5.362, 4.082, 23.468], [7.256, 5.821, 17.825], [10.252, 2.102, 18.564], [0.112, 7.581, 23.458], [4.988, 2.485, 18.316], [4.926, 3.935, 15.912], [1.484, 7.579, 21.988], [5.136, 8.537, 13.477], [8.17, 4.079, 23.52], [7.164, 9.07, 17.982], [0.111, 4.074, 23.466], [9.958, 5.24, 17.515], [7.628, 0.589, 19.798], [2.932, 4.612, 15.996], [4.86, 2.356, 14.548], [2.006, 0.614, 19.637], [6.733, 7.574, 21.99], [2.748, 8.845, 14.856], [2.597, 2.331, 21.708], [1.589, 0.95, 16.857], [10.075, 2.224, 14.375], [7.574, 2.54, 17.73], [0.073, 2.321, 21.51], [3.324, 1.443, 17.895], [7.852, 5.825, 21.698], [7.059, 7.47, 19.933], [5.319, 2.337, 21.509], [6.735, 0.579, 21.99], [2.597, 9.33, 21.697], [8.382, 9.145, 19.52], [5.36, 0.58, 23.457], [5.914, 7.365, 18.101], [3.154, 9.243, 19.499], [8.171, 7.572, 23.518], [7.017, 4.052, 19.805], [7.847, 2.33, 21.704], [2.921, 7.582, 23.515], [4.522, -0.078, 18.62], [4.068, 2.33, 23.095], [1.862, 7.499, 19.892], [1.482, 0.578, 21.991], [4.706, 5.415, 18.256], [2.921, 0.577, 23.516], [9.505, 7.396, 19.38], [0.07, 9.33, 21.504], [5.362, 7.579, 23.461], [8.381, 3.016, 14.097], [6.07, 4.01, 17.729], [2.92, 4.082, 23.525], [4.069, 5.829, 23.094], [8.4, 5.768, 19.508], [5.32, 9.324, 21.502], [4.357, 7.636, 19.349], [6.778, 2.057, 14.978], [1.933, 4.276, 19.929], [0.077, 5.824, 21.511], [9.585, 4.174, 19.775], [0.111, 0.574, 23.464], [7.844, 9.326, 21.708], [2.067, 5.776, 17.725], [6.321, 0.594, 17.363], [9.032, 10.141, 12.466], [2.04, 5.526, 12.688], [0.923, 3.588, 13.17], [3.367, 6.294, 15.078], [4.284, 1.102, 16.095], [9.875, 9.716, 18.319], [1.352, 7.288, 14.141], [7.975, 2.103, 12.342], [2.393, 3.259, 17.47], [0.632, 0.474, 18.318], [2.01, 0.395, 14.815], [10.18, 7.018, 15.691], [3.003, 1.62, 11.481], [5.332, 8.072, 16.417], [6.434, -0.012, 12.329], [0.551, 7.665, 17.805], [4.303, 7.912, 14.989], [0.302, 9.454, 14.312]]}, "notes_on_the_results": {"known_limit": "Where our DFT code holds a lanthanide's 4f shell in the core, it uses pslibrary's PAW files with an added f projector. That projector was set by agreement with VASP, so a repeat in VASP isn't wholly independent. "}, "run_times": ["melt and quench of 2 cells with the learned potential PET-MAD, 64 runs (164 atoms): 3,313 to 5,301 s each on 4 vCPUs (AMD EPYC, Intel Xeon).", "r²SCAN relaxation in our DFT code, 128 runs (164 atoms): 157 to 1,051 s each on 16 vCPUs (AMD EPYC, Intel Xeon).", "HSE06 single point in our DFT code, 4 runs (164 atoms): 526 to 1,251 s each on 16 vCPUs (AMD EPYC, Intel Xeon)."]}